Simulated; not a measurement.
{"formula": "K2TiF6", "space_group": "Fm-3m", "property": "phonon spectrum", "method": {"name": "harmonic phonons by finite displacements in r²SCAN", "program": "Our DFT code for the forces and phonopy 4.13 for the interpolation, with our own scripts for the force constants and sums", "known_error": "In our tests of r²SCAN, 11 of 136 crystals with a measured structure had an imaginary mode, and in 7 crystals whose lowest mode was at 20i to 73i cm⁻¹, VASP's lay within 9 cm⁻¹ of it."}, "notes": ["The force constants are from frozen waves at 8 distinct wavevectors, on a superlattice that is at least 23 Å across.", "The LO–TO splitting is from Born charges and ε∞ found by perturbation theory in our DFT code with r²SCAN.", "The optical frequencies at Γ are without the shift of the longitudinal modes.", "The zone's boundary is listed only where a wave doubles the cell.", "The dispersion's lines are in the reciprocal axes of the conventional cell, and run from Γ up to the wave that doubles the primitive cell. At ζ = 0 the longitudinal modes have their shift for that direction.", "A negative frequency is an imaginary one.", "The remaining notes are on the crystal's structure and ground state.", "The gap of a halide in r²SCAN is typically 25 to 35% too narrow, by our tests."], "caution": "Some of these results are doubtful; see the notes after them.", "structure": {"cell": {"a": 8.245}, "sites": [["K", "8c", 0.25, 0.25, 0.25], ["Ti", "4a", 0, 0, 0], ["F", "24e", 0.2265, 0, 0]], "relaxed_in": "r²SCAN", "starting_structure": "a calculated one from the Materials Cloud three-dimensional crystals database, as copied in the data set Massive Atomic Diversity"}, "values": {"has_imaginary_modes": true, "most_imaginary_frequency_cm-1": -32, "most_imaginary_at": "Γ", "highest_frequency_cm-1": 677, "optical_frequencies_at_gamma_cm-1": [-32, -32, -32, 106, 106, 106, 109, 109, 109, 146, 146, 146, 280, 280, 280, 287, 287, 287, 486, 486, 590, 590, 590, 608], "highest_longitudinal_frequency_at_gamma_cm-1": 677, "frequencies_at_zone_boundary_cm-1": {"X": [-27, 57, 57, 68, 68, 84, 88, 88, 96, 110, 110, 146, 153, 154, 154, 273, 273, 285, 285, 297, 301, 485, 523, 598, 598, 606, 626], "L": [37, 37, 37, 48, 48, 89, 101, 101, 101, 107, 107, 129, 138, 158, 158, 280, 280, 280, 280, 297, 303, 496, 496, 577, 577, 606, 674]}, "dispersion_cm-1": {"(ζ, 0, 0)": {"ζ = 0": [-32, -32, -32, 0, 0, 0, 106, 106, 109, 109, 109, 146, 146, 146, 157, 280, 280, 287, 287, 287, 301, 486, 486, 590, 590, 608, 677], "ζ = 1/2": [-30, 36, 36, 43, 43, 64, 97, 98, 98, 110, 110, 150, 150, 150, 153, 277, 277, 285, 285, 292, 301, 485, 500, 594, 594, 607, 656], "ζ = 1": [-27, 57, 57, 68, 68, 84, 88, 88, 96, 110, 110, 146, 153, 154, 154, 273, 273, 285, 285, 297, 301, 485, 523, 598, 598, 606, 626]}, "(ζ, ζ, 0)": {"ζ = 0": [-32, -32, -32, 0, 0, 0, 106, 106, 109, 109, 109, 146, 146, 146, 157, 280, 280, 287, 287, 287, 301, 486, 486, 590, 590, 608, 677], "ζ = 1/2": [39, 41, 45, 47, 53, 77, 92, 98, 103, 105, 109, 139, 145, 152, 161, 277, 280, 280, 282, 296, 302, 495, 496, 577, 602, 607, 657], "ζ = 1": [-27, 57, 57, 68, 68, 84, 88, 88, 96, 110, 110, 146, 153, 154, 154, 273, 273, 285, 285, 297, 301, 485, 523, 598, 598, 606, 626]}, "(ζ, ζ, ζ)": {"ζ = 0": [-32, -32, -32, 0, 0, 0, 106, 106, 109, 109, 109, 146, 146, 146, 157, 280, 280, 287, 287, 287, 301, 486, 486, 590, 590, 608, 677], "ζ = 1/4": [11, 23, 23, 29, 29, 59, 101, 104, 104, 108, 108, 142, 148, 152, 152, 279, 279, 284, 284, 291, 302, 490, 490, 584, 584, 607, 675], "ζ = 1/2": [37, 37, 37, 48, 48, 89, 101, 101, 101, 107, 107, 129, 138, 158, 158, 280, 280, 280, 280, 297, 303, 496, 496, 577, 577, 606, 674]}}, "density_of_states": {"bin_width_cm-1": 40, "percent_of_modes": [5, 14, 20, 14, 1, 0, 8, 14, 0, 0, 0, 0, 7, 0, 6, 6, 3], "percent_imaginary": 1.3}, "mean_frequency_cm-1": null, "zero_point_energy_meV_per_atom": null, "vibrational_entropy_J_per_K_mol_atoms": null, "isochoric_heat_capacity_J_per_K_mol_atoms": null}, "measured": ["Measured on K2TiF6 (trigonal, P-3m1): highest zone-centre phonon 614 cm⁻¹ (powder, Raman and INS)."], "ground_state": {"method": "r²SCAN", "program": "our DFT code", "energy_above_hull_meV_per_atom": 30, "magnetic_order": "none"}, "notes_on_the_results": {"notes": ["There are imaginary modes at 3 of the 8 wavevectors that were calculated. The lowest calculated mode is 32i cm⁻¹ at Γ. It has 100% of its kinetic energy on F. F moves furthest. So the crystal would distort at 0 K, unless zero-point motion prevents it. Heat can make such a structure stable, which harmonic phonons can't show.", "The sums over the modes don't count as values, since they need every mode to be real. With every imaginary mode, which is 1.3% of all, taken as a real one of the same size, the sums over the zone give a mean frequency of 243 cm⁻¹, a zero-point energy of 45.1 meV per atom, and at 298 K an entropy of 32.7 and a heat capacity of 21.4 J/(K·mol of atoms). The lowest gap in the spectrum runs from 113 to 129 cm⁻¹.", "The remaining notes are on the crystal's structure and ground state.", "The crystal lies 30 meV per atom above another structure of this formula, a measured one (COD 2310962) in space group P-3m1."]}, "run_times": {"this_property": ["Our DFT code, r²SCAN single point, 12 runs: from 8 s (9 atoms, 4×4×4 k-mesh) to 32 s (18 atoms, 32 k-points) on 4 vCPUs (Intel Xeon), summing to 4.5 min.", "Our DFT code, r²SCAN single point, 24 runs (36 atoms, 16 k-points): 10 to 30 s each on 16 vCPUs, summing to 7.9 min.", "Our DFT code, r²SCAN DFPT permittivity and Born charges with their ground state (9 atoms, 4×4×4 k-mesh, further k-points of its own for the field's response): 16 s on 4 vCPUs (Intel Xeon).", "phonopy, phonon spectrum and thermal properties from given force constants (9 atoms): 2 s on 4 vCPUs (Intel Xeon).", "phonopy, phonon density of states from given force constants (9 atoms): 3 s on 4 vCPUs (Intel Xeon).", "phonopy, phonon dispersion from given force constants (9 atoms): 2 s on 4 vCPUs (Intel Xeon).", "Together these used 2.4 vCPU-hours."]}}